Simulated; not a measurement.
{"formula": "K8H3Br4Cl", "space_group": "R-3m", "property": "electric field gradients and quadrupole couplings", "method": {"name": "r²SCAN+rVV10", "program": "dft", "known_error": "In our tests on 74 crystals, 83 quadrupole couplings of various elements lay typically 10% from the measured ones, and within 25% four times in five, though small ones can be far off."}, "notes": ["The gradients are for atoms at rest. Vzz is the tensor's principal value of largest size. A coupling is the size of eQVzz/h, for the isotope's tabulated quadrupole moment Q (Stone, IAEA, INDC(NDS)-0833, 2021). A site's number counts its element's sites in the structure's order.", "Our tests had no ²H.", "The remaining notes are on the crystal's structure and ground state.", "The gap in r²SCAN+rVV10 is typically 20 to 30% too narrow, by our tests."], "values": {"sites": {"K1": {"Vzz_1e21_V_per_m2": 0.103, "asymmetry": 0.0, "isotope": "39K", "quadrupole_coupling_size_MHz": 0.15, "highest_NQR_line_MHz": 0.075}, "K2": {"Vzz_1e21_V_per_m2": -0.47, "asymmetry": 0.25, "isotope": "39K", "quadrupole_coupling_size_MHz": 0.679, "highest_NQR_line_MHz": 0.343}, "H": {"Vzz_1e21_V_per_m2": -0.016, "asymmetry": 0.38, "isotope": "2H", "quadrupole_coupling_size_MHz": 0.0011, "highest_NQR_line_MHz": 0.0009}, "Br1": {"Vzz_1e21_V_per_m2": 3.19, "asymmetry": 0.0, "isotope": "79Br", "quadrupole_coupling_size_MHz": 23.8, "highest_NQR_line_MHz": 11.9}, "Br2": {"Vzz_1e21_V_per_m2": 2.86, "asymmetry": 0.43, "isotope": "79Br", "quadrupole_coupling_size_MHz": 21.4, "highest_NQR_line_MHz": 11.0}, "Cl": {"Vzz_1e21_V_per_m2": -1.1, "asymmetry": 0.0, "Vzz_axis": "along c", "isotope": "35Cl", "quadrupole_coupling_size_MHz": 2.17, "highest_NQR_line_MHz": 1.08}}}, "structure": {"cell": {"a": 8.778, "c": 21.666}, "sites": [["K", "6c", 0, 0, 0.2401], ["K", "18h", 0.1621, 0.8379, 0.092], ["H", "9d", 0.5, 0, 0.5], ["Br", "3a", 0, 0, 0], ["Br", "9e", 0.5, 0, 0], ["Cl", "3b", 0, 0, 0.5]], "relaxed_in": "r²SCAN+rVV10", "starting_structure": "a calculated one from the Alexandria database"}, "ground_state": {"method": "r²SCAN+rVV10", "program": "dft", "energy_above_hull_meV_per_atom": 28, "magnetic_order": "none"}, "notes_on_the_results": {"notes": ["By Löwdin's projections, Cl's p orbital along the axis of Vzz holds 1.94 electrons, and the two across it 1.94 each on average. These counts move charge from anions to cations, so they compare only between sites with like neighbours, and to about 0.03 electron. In our tests an imbalance of under 0.2 electron followed the gradient poorly."]}, "run_times": {"this_property": ["r²SCAN+rVV10 single point with electric field gradients (16 atoms, 108 k-points): 9 s on 16 vCPUs (Intel Xeon).", "r²SCAN+rVV10 single point (16 atoms, 108 k-points): 7 s on 16 vCPUs (Intel Xeon).", "Together these used 4.3 vCPU-minutes."]}}